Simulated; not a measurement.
{"material": "amorphous La₀.₅Ti₀.₅O₁.₀₇N₀.₄₆ on monolayer MoS₂", "family": "amorphous insulators on monolayer channels", "design": {"channel": "MoS2", "host": "La", "guest": "Ti", "share": 0.5, "nitrogen": 0.3}, "what": "one cell of amorphous La₀.₅Ti₀.₅O₁.₀₇N₀.₄₆", "formula": "La20Ti20N18O43", "method": "Quenched from the melt with the learned potential PET-MAD, which also gave the vibrations, and relaxed with its cell in r²SCAN (our DFT code). The gap with vibrations is from one snapshot, so its difference from the gap at rest is noisy. A gap is at Γ. It passes over one filled level for every 20 anions, and up to as many empty ones that are spread over fewer than ten atoms. The optical permittivity is from r²SCAN in VASP.", "check_against_measurements": {"summary": "This method failed its check, against 20 barriers for holes by photoemission on MoS₂ and WS₂ of one or more layers. A change of insulator was 1.31 eV off (root mean square), where 0.5 was allowed and predicting no change gives 1.28. The values were 1.0 eV off, and the worst, one each of TiO₂ and ZnO, 2.5 eV. Three changes of channel on silica were 0.95 eV off, against 0.57. Six conduction edges by internal photoemission were from 0.4 eV too low to 1.4 eV too high. These figures are from before hydrogen was tethered to the anions in the melt. The channel's gap, which the barrier for electrons subtracts, is unchecked, as are the density, the permittivity and the bonds.", "properties": {}}, "caveats": ["By our own rule, a cell is partly crystallised if its cations' strongest Bragg peak is over half a perfect crystal's. Glassy ones have 0.15 to 0.4 of it, and some lie between.", "The hybrid's gaps of these glasses can miss those of real films by about 2 eV either way. Silica's is 9.9 eV against a measured 8.9 (Afanas'ev and Stesmans, 2000)."], "quench_ps": 13.8, "partly_crystallised": false, "density_g_cm3": 5.063, "optical_permittivity_zz": 5.127, "gap_ev": {"r2scan": 2.779, "hse06": 3.649, "dielectric_dependent_pbe0": 3.961, "dielectric_dependent_pbe0_with_vibrations": 3.601}, "cations": {"La": {"anions_around": 7.05, "median_bond_angstrom": 2.535}, "Ti": {"anions_around": 4.75, "median_bond_angstrom": 1.934}}, "largest_force_left_ev_angstrom": 0.03, "structure_from_learned_potential": {"lattice_angstrom": [[11.515, 0.0, 0.0], [0.0, 11.515, 0.0], [0.0, 0.0, 11.515]], "sites_fractional": [["O", 0.8201, 0.4392, 0.1234], ["N", 0.8881, 0.0122, 0.8943], ["N", 0.6599, 0.2841, 0.8318], ["O", 0.6653, 0.8723, 0.1489], ["Ti", 0.5895, 0.4239, 0.7896], ["N", 0.9197, 0.59, 0.3475], ["O", 0.9753, 0.4228, 0.8552], ["O", 0.3045, 0.2903, 0.1675], ["N", 0.6976, 0.2413, 0.4839], ["La", 0.4745, 0.7599, 0.1192], ["La", 0.0425, 0.8414, 0.5548], ["O", 0.2476, 0.5148, 0.3213], ["O", 0.3674, 0.5727, 0.0695], ["La", 0.117, 0.3548, 0.7235], ["O", 0.854, 0.119, 0.3089], ["O", 0.3572, 0.9335, 0.1326], ["La", 0.1947, 0.3091, 0.0159], ["O", 0.9539, 0.3334, 0.3071], ["Ti", 0.59, 0.1241, 0.4528], ["O", 0.6255, 0.0009, 0.7661], ["Ti", 0.4298, 0.655, 0.6392], ["Ti", 0.9903, 0.1561, 0.2293], ["Ti", 0.5187, 0.6933, 0.4084], ["La", 0.4272, 0.1306, 0.178], ["O", 0.2705, 0.3885, 0.5769], ["La", 0.4927, 0.1409, 0.7577], ["La", 0.1853, 0.9481, 0.2719], ["Ti", 0.9601, 0.0435, 0.7467], ["N", 0.1406, 0.9023, 0.9646], ["O", 0.54, 0.6247, 0.2539], ["Ti", 0.4165, 0.8028, 0.8281], ["N", 0.5293, 0.7604, 0.5725], ["N", 0.1134, 0.9617, 0.7306], ["Ti", 0.593, 0.265, 0.9869], ["La", 0.1378, 0.6561, 0.0249], ["O", 0.1759, 0.7288, 0.2271], ["La", 0.7234, 0.2802, 0.2504], ["La", 0.7433, 0.615, 0.1962], ["Ti", 0.2944, 0.9468, 0.9856], ["Ti", 0.6365, 0.6689, 0.8789], ["O", 0.1348, 0.6817, 0.4442], ["La", 0.9012, 0.1791, 0.5134], ["N", 0.3099, 0.7613, 0.6859], ["O", 0.0749, 0.7117, 0.8167], ["Ti", 0.1831, 0.822, 0.8009], ["Ti", 0.0249, 0.0185, 0.9855], ["La", 0.7678, 0.9311, 0.3028], ["Ti", 0.2671, 0.6632, 0.3633], ["N", 0.3114, 0.7638, 0.9366], ["O", 0.1069, 0.1363, 0.329], ["O", 0.9971, 0.2664, 0.0948], ["O", 0.2678, 0.1806, 0.7107], ["N", 0.7953, 0.4892, 0.5648], ["O", 0.6622, 0.9855, 0.4736], ["O", 0.0462, 0.5107, 0.6325], ["O", 0.4261, 0.3171, 0.4051], ["N", 0.3938, 0.7839, 0.3562], ["N", 0.4837, 0.6238, 0.8024], ["N", 0.4768, 0.3939, 0.9132], ["O", 0.1898, 0.9501, 0.4764], ["Ti", 0.8122, 0.6211, 0.4693], ["La", 0.2556, 0.1871, 0.4754], ["O", 0.5258, 0.124, 0.9717], ["N", 0.3461, 0.9626, 0.8185], ["Ti", 0.0128, 0.7104, 0.2827], ["N", 0.5393, 0.4139, 0.6258], ["O", 0.9714, 0.8483, 0.3482], ["Ti", 0.3861, 0.5282, 0.916], ["Ti", 0.2129, 0.0734, 0.808], ["O", 0.7521, 0.7568, 0.8182], ["O", 0.7085, 0.5275, 0.8284], ["O", 0.5531, 0.3125, 0.1424], ["O", 0.9376, 0.2016, 0.7161], ["O", 0.7329, 0.2002, 0.0483], ["O", 0.2386, 0.4775, 0.8862], ["O", 0.0965, 0.4781, 0.1166], ["O", 0.868, 0.7219, 0.5799], ["O", 0.0831, 0.1511, 0.8908], ["O", 0.6346, 0.639, 0.0317], ["La", 0.7154, 0.8715, 0.6411], ["La", 0.4249, 0.4461, 0.2299], ["O", 0.5999, 0.1152, 0.2934], ["N", 0.8975, 0.9862, 0.611], ["O", 0.0752, 0.2766, 0.5304], ["N", 0.4095, 0.5834, 0.4774], ["La", 0.3792, 0.9136, 0.5288], ["O", 0.7012, 0.7199, 0.3915], ["La", 0.8641, 0.2676, 0.9017], ["La", 0.6914, 0.9753, 0.9601], ["Ti", 0.4103, 0.4218, 0.5225], ["La", 0.8984, 0.5833, 0.7488], ["N", 0.0078, 0.0226, 0.1446], ["O", 0.2789, 0.1092, 0.9817], ["O", 0.9522, 0.7016, 0.1392], ["O", 0.343, 0.0624, 0.3427], ["La", 0.0743, 0.466, 0.4465], ["O", 0.6657, 0.4547, 0.3596], ["O", 0.4624, 0.1074, 0.5561], ["Ti", 0.9661, 0.408, 0.169], ["Ti", 0.6716, 0.4027, 0.5117], ["O", 0.5485, 0.8209, 0.9234]]}, "structure_after_r2scan": {"lattice_angstrom": [[11.488, -0.068, 0.118], [-0.068, 11.55, -0.069], [0.118, -0.069, 11.559]], "sites_fractional": [["O", 0.816, 0.4462, 0.1369], ["N", 0.8886, 0.0173, 0.8988], ["N", 0.6648, 0.283, 0.8339], ["O", 0.6772, 0.8573, 0.1424], ["Ti", 0.5928, 0.4192, 0.7918], ["N", 0.9228, 0.576, 0.3342], ["O", 0.9761, 0.4281, 0.8568], ["O", 0.2943, 0.2876, 0.1715], ["N", 0.7056, 0.238, 0.4789], ["La", 0.4691, 0.7576, 0.1211], ["La", 0.0427, 0.83, 0.561], ["O", 0.2456, 0.5147, 0.3228], ["O", 0.3629, 0.5759, 0.0671], ["La", 0.1259, 0.3589, 0.7285], ["O", 0.8459, 0.1234, 0.3015], ["O", 0.3536, 0.9323, 0.1332], ["La", 0.1834, 0.3136, 0.0248], ["O", 0.949, 0.3328, 0.3197], ["Ti", 0.5996, 0.1169, 0.4499], ["O", 0.6241, 0.9929, 0.7563], ["Ti", 0.4254, 0.6618, 0.636], ["Ti", 0.9868, 0.1653, 0.2346], ["Ti", 0.5225, 0.6859, 0.4046], ["La", 0.422, 0.1313, 0.1769], ["O", 0.2824, 0.3853, 0.5811], ["La", 0.5003, 0.1395, 0.7529], ["La", 0.172, 0.9519, 0.2741], ["Ti", 0.96, 0.0419, 0.7466], ["N", 0.1313, 0.8994, 0.9694], ["O", 0.5412, 0.6156, 0.2492], ["Ti", 0.411, 0.8071, 0.8279], ["N", 0.5283, 0.7617, 0.5649], ["N", 0.1166, 0.9696, 0.7335], ["Ti", 0.5948, 0.2633, 0.9886], ["La", 0.1314, 0.6569, 0.0182], ["O", 0.1771, 0.7267, 0.2236], ["La", 0.7172, 0.2862, 0.2536], ["La", 0.7432, 0.6334, 0.1821], ["Ti", 0.287, 0.9459, 0.9909], ["Ti", 0.6303, 0.6711, 0.8727], ["O", 0.1299, 0.6794, 0.4388], ["La", 0.9094, 0.176, 0.5111], ["N", 0.3088, 0.7711, 0.6841], ["O", 0.0672, 0.721, 0.806], ["Ti", 0.1778, 0.83, 0.803], ["Ti", 0.0253, 0.0229, 0.9881], ["La", 0.783, 0.9281, 0.2899], ["Ti", 0.2641, 0.6647, 0.3564], ["N", 0.3031, 0.7675, 0.9347], ["O", 0.0894, 0.1346, 0.3475], ["O", 0.9911, 0.2789, 0.1077], ["O", 0.2773, 0.1831, 0.7165], ["N", 0.822, 0.473, 0.5656], ["O", 0.678, 0.9826, 0.4627], ["O", 0.064, 0.5172, 0.6396], ["O", 0.4277, 0.3205, 0.4001], ["N", 0.399, 0.7763, 0.3495], ["N", 0.4776, 0.6286, 0.7966], ["N", 0.479, 0.3966, 0.9158], ["O", 0.1875, 0.9344, 0.4745], ["Ti", 0.808, 0.5982, 0.4549], ["La", 0.2584, 0.1915, 0.4776], ["O", 0.5276, 0.1225, 0.9698], ["N", 0.3439, 0.9678, 0.8263], ["Ti", 0.0156, 0.7062, 0.2807], ["N", 0.5465, 0.4022, 0.6309], ["O", 0.9741, 0.8428, 0.3481], ["Ti", 0.3864, 0.528, 0.915], ["Ti", 0.2173, 0.0794, 0.8138], ["O", 0.7445, 0.7668, 0.8164], ["O", 0.7056, 0.5332, 0.8177], ["O", 0.5473, 0.3107, 0.144], ["O", 0.9407, 0.1973, 0.7164], ["O", 0.7327, 0.2119, 0.052], ["O", 0.2383, 0.4753, 0.8891], ["O", 0.0899, 0.4879, 0.1224], ["O", 0.8625, 0.7067, 0.567], ["O", 0.0844, 0.1584, 0.8959], ["O", 0.6263, 0.6342, 0.0227], ["La", 0.7178, 0.8614, 0.6266], ["La", 0.417, 0.4459, 0.2236], ["O", 0.5934, 0.1182, 0.2932], ["N", 0.9008, 0.9787, 0.6131], ["O", 0.0805, 0.2813, 0.5379], ["N", 0.4124, 0.5804, 0.4804], ["La", 0.3787, 0.9121, 0.5184], ["O", 0.7047, 0.7155, 0.3835], ["La", 0.8699, 0.2684, 0.9067], ["La", 0.6909, 0.9629, 0.947], ["Ti", 0.4217, 0.4198, 0.523], ["La", 0.9004, 0.5808, 0.7405], ["N", 0.0084, 0.0319, 0.1476], ["O", 0.2697, 0.1065, 0.9913], ["O", 0.951, 0.7102, 0.1393], ["O", 0.3314, 0.0636, 0.3411], ["La", 0.0751, 0.4662, 0.4547], ["O", 0.678, 0.476, 0.3922], ["O", 0.4682, 0.1015, 0.5499], ["Ti", 0.9594, 0.4257, 0.1911], ["Ti", 0.6868, 0.3945, 0.5269], ["O", 0.5406, 0.8189, 0.9257]]}, "run_times": ["r²SCAN and HSE06 on the channel in our DFT code, 2 runs (3 to 12 atoms): 8 to 30 s each on 16 vCPUs (AMD EPYC, Intel Xeon).", "melt, quench and vibrations of the glass with PET-MAD, 6 runs (101 atoms): 1,423 to 3,233 s each on 4 vCPUs (AMD EPYC).", "r²SCAN relaxation of the glass in our DFT code, 6 runs (101 atoms): 284 to 689 s each on 16 vCPUs (AMD EPYC, Intel Xeon).", "levels of the glass in our DFT code, once with HSE06 and twice with dielectric-dependent PBE0, 6 runs (101 atoms): 313 to 1,144 s each on 16 vCPUs (AMD EPYC, Intel Xeon).", "melt and quench of the film with PET-MAD, 16 runs (122 atoms): 1,397 to 2,246 s each on 4 vCPUs (AMD EPYC).", "relaxation of the sheet on the film with PET-MAD and D3, 16 runs (158 atoms): 361 to 714 s each on 4 vCPUs (AMD EPYC).", "r²SCAN+rVV10 relaxation of the stack in our DFT code, 16 runs (158 atoms): 100 to 171 s each on 16 vCPUs (AMD EPYC, Intel Xeon)."]}